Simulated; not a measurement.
{"formula": "CsIrGe", "space_group": "P4/nmm", "property": "band gap", "method": {"name": "HSE06, without phonons or spin–orbit coupling", "program": "dft", "known_error": "In our tests HSE06 closed several narrow gaps, of up to 0.3 eV, and an optical one of 0.75 eV. A zero can also be false where the real crystal has a lower symmetry."}, "caution": "Some of these results are doubtful; see the notes after them.", "values": {"band_gap_eV": 0.0}, "structure": {"origin_choice": 2, "cell": {"a": 4.137, "c": 12.356}, "sites": [["Cs", "2c", 0.25, 0.25, 0.2711], ["Ir", "2a", 0.75, 0.25, 0], ["Ge", "2c", 0.25, 0.25, 0.8935]], "relaxed_in": "r²SCAN+rVV10", "starting_structure": "a calculated one from the Open Quantum Materials Database"}, "ground_state": {"method": "r²SCAN+rVV10", "program": "dft", "energy_above_hull_meV_per_atom": 0, "band_gap_eV": 0.0, "band_gap_with_spin_orbit_eV": 0.0, "magnetic_order": "ferromagnetic", "kind_of_order_is_decided_in_this_method": false}, "notes_on_the_results": {"notes": ["HSE06 loses the moments that r²SCAN+rVV10 has, so its result is for a state without any.", "The remaining notes are on the crystal's structure and ground state.", "The magnetic order is undecided, since the lowest states are too close to rank with confidence. DFT often gives a metal weak moments that the real one lacks, so this one's may not be real."]}, "run_times": {"this_property": ["HSE06 single point with band energies (6 atoms, 147 k-points, bands at 7 k-points, spin-polarised): 37 s on 16 vCPUs (AMD EPYC)."]}}